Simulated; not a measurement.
{"formula": "Sc5IrPt2", "space_group": "Pbam", "property": "optical response and colour of a metal", "method": {"name": "r²SCAN", "program": "dft", "known_error": "In our tests on 21 metals, its reflectance near 633 nm missed the measured one by 4 percentage points in the median, but by 19 to 28 in copper, TiN and AuAl₂, and in an earlier test by 38 in VN."}, "notes": ["The spectrum is that of independent particles, without local fields or spin–orbit coupling. The free electrons' damping isn't calculated, but taken as 0.1 eV. The transitions between bands are smeared by 0.1 eV, and their lifetimes, which would smooth peaks and dips, are left out.", "A reflectance is a flat surface's at normal incidence, and the colour is that of its mirror reflection in daylight. They and ε are means over polarisations. The film is free-standing and has that mean ε, and the sunlight is AM1.5G. The sphere is far smaller than the wavelength, and a value for a range is a mean over photon energy. The dip is the lowest clear local minimum from 390 to 750 nm, and its place is only rough.", "The lowest plasmon is taken as the first energy at which ε₁ rises through zero with an ε₂ under 2, or under 5 if that zero is sharp. The strongest peak of energy loss can lie far higher. Over 8 eV ε₁ often grazes zero, so the plasmon can be many eV wide, and another zero could have counted. Its energy hasn't been tested against measurement."], "values": {"unscreened_plasma_energy_of_free_electrons_eV": 2.3, "least_unscreened_plasma_energy_over_polarisations_eV": 2.01, "polarisation_of_plasmon_and_onset": "along c", "lowest_plasmon_eV": 12.25, "interband_onset_eV": null, "reflectance_percent": {"450 nm": 40, "550 nm": 48, "633 nm": 52, "650 nm": 53}, "permittivity_at_633_nm": {"ε1": -0.62, "ε2": 17}, "dip_in_reflectance": {"wavelength_nm": 440, "reflectance_percent": 40}, "interband_ε2": {"0.5 eV": 58, "0.75 eV": 39, "1 eV": 30, "1.25 eV": 28, "1.5 eV": 26, "2 eV": 17, "3 eV": 13, "5 eV": 9.3}, "plasmonic_quality_−ε1/ε2_at_633_nm": 0.04, "colour_CIELAB": {"L*": 74, "a*": 2, "b*": 8, "C*": 8}, "sunlight_absorbed_by_an_opaque_piece_percent": 47, "daylight_through_a_10_nm_film_percent": 31, "width_of_hyperbolic_range_eV": 0.0, "absorption_of_a_small_sphere_in_water_um2_per_um3": {"400 to 700 nm": 16, "700 to 1350 nm": 5.3}, "mean_interband_ε2_from_800_to_2500_nm": 34}, "structure": {"cell": {"a": 6.241, "b": 11.012, "c": 4.508}, "sites": [["Sc", "2a", 0, 0, 0], ["Sc", "4g", 0.1516, 0.2832, 0], ["Sc", "4h", 0.1741, 0.5999, 0.5], ["Ir", "2c", 0, 0.5, 0], ["Pt", "4h", 0.0842, 0.8485, 0.5]], "relaxed_in": "r²SCAN", "starting_structure": "a calculated one from the Alexandria database"}, "ground_state": {"method": "r²SCAN", "program": "dft", "energy_above_hull_meV_per_atom": 43, "magnetic_order": "none"}, "notes_on_the_results": {"notes": ["The free electrons' plasma energy is 2.30 eV (2.0 along a, 2.2 along b and 2.7 along c). The plasmon is given for light polarised along c, where the crystal conducts best. That polarisation's ε₁ first rises through zero at 0.96 eV, but with an ε₂ of 31 that is too damped to count as a plasmon. The lowest zero that is sharp, or has little loss, is the plasmon at 12.25 eV.", "Up to 8 eV, the mean ε₂ of the transitions between bands has a local peak of 14 at 3.8 eV. For light polarised along c, the ε₂ of the transitions between bands is already over 1 at 0.3 eV, the lowest energy that is looked at, so no onset is given. A clear window, in which it stays under 1 just above the plasmon, is looked for only where the plasmon lies under 5 eV.", "At 633 nm, by axis, ε is −0.45 + 18i along a, 0.23 + 20i along b and −1.6 + 13i along c. Depending on the polarisation, it reflects 53% along a, 53% along b and 50% along c, a contrast of 4 points by the unrounded values.", "The absorption of a small sphere of it in water has no strong, clear peak between 0.5 and 5 eV, but rises to 57 μm² per μm³ by 5 eV. The sphere's plasmon needs ε₁ near −3.5 and a small ε₂.", "From 1.32 eV to 2.41 eV, ε₁ is negative for one polarisation and positive for another, and that is the widest of several such stretches. But to count as hyperbolic it has to be larger in size than ε₂ in both, and no such range is 0.05 eV wide. Within that stretch it comes nearest at 1.44 eV, where ε is 3.3 + 28i along a, 6.0 + 27i along b and −6.7 + 30i along c."]}, "run_times": {"this_property": ["r²SCAN single point with independent-particle optics (16 atoms, 210 k-points, 105-point k-mesh for the optics, 280 bands, k·p interpolation between the k-points): 64 s on 16 vCPUs (AMD EPYC)."]}}